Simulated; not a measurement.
{"formula": "CaMnFeC2", "space_group": "I-4m2", "property": "orbital make-up of the electronic states", "method": {"name": "r²SCAN, with Löwdin's projections of the states", "program": "our DFT code", "known_error": "In our tests on 61 crystals, our DFT code and VASP agreed within 0.05 eV on a centre and 1 point on a share nine times in ten, but another choice of orbitals often changes a share by 10 to 60% of itself, and typically moves a centre by 0.1 eV, or by 0.3 for an early metal's d and 0.7 for a metal's p."}, "notes": ["Our DFT code projects the states on free atoms' orbitals, made orthogonal by Löwdin's method, and our own script averages over energy, so counts and shares are approximate.", "A shell's centre is the mean energy of the middle 80% of its filled states, over all its element's atoms, and its marks are the means around their 10% and 90% points. Its count includes its share of the bonds, so a formally empty shell has one too.", "Energies are from the Fermi level, and states are counted down to −12 eV, or −17 for C 2p. A shell may have gaps between its marks, so its centre is a mean and needn't be a level. Weight in a distant band can pull a mark far out, and the centre too.", "Densities of states are of both spins, and are converged to about 5%, except beside narrow peaks and in dips. Those at the Fermi level are averaged over about 0.1 eV, so beside a steep edge they take in its tail.", "The rest of the states lies in shells that aren't named, such as most elements' outer s, or in no orbital, as between the atoms. Most metals' empty p shells aren't projected on, so their neighbours' counts and shares take in part of that weight.", "The empty d shell of Ca is projected on for the shares, and not for the counts.", "The d shell of Ca is wide enough to take in part of the neighbours' states, so its weight at the Fermi level can be too high.", "The remaining notes are on the crystal's structure and ground state.", "r²SCAN puts the magnetic metals Cr, Fe and Co too low in energy beside many of their compounds, so one that has been made can seem unstable, most of all where that element is among its competing phases.", "r²SCAN can give a metal moments that are too large, or that the real one lacks, and can choose the wrong order."], "caution": "The crystal's structure or ground state is in some doubt; see the notes after the results.", "structure": {"cell": {"a": 3.422, "c": 10.264}, "sites": [["Ca", "2a", 0, 0, 0], ["Mn", "2c", 0, 0.5, 0.25], ["Fe", "2d", 0, 0.5, 0.75], ["C", "4e", 0, 0, 0.3402]], "relaxed_in": "r²SCAN", "starting_structure": "a calculated one from the Alexandria database"}, "values": {"filled_shells": {"Mn 3d": {"electrons_per_atom": 5.8, "centre_eV": -3.16, "lower_mark_eV": -6.2, "upper_mark_eV": -0.9}, "Fe 3d": {"electrons_per_atom": 6.8, "centre_eV": -2.69, "lower_mark_eV": -5.5, "upper_mark_eV": -0.6}, "C 2p": {"electrons_per_atom": 3.5, "centre_eV": -4.41, "lower_mark_eV": -6.0, "upper_mark_eV": -2.3}}, "states_at_the_fermi_level_per_eV_per_atom": 0.44, "mean_states_per_eV_per_atom_in_ranges_from_the_fermi_level": {"−1.5 to 0 eV": 0.55, "−0.3 to 0 eV": 0.45, "0 to 0.3 eV": 0.43, "0 to 1.5 eV": 0.6}, "shares_at_the_fermi_level_percent": {"Fe 3d": 47, "Mn 3d": 24, "C 2p": 15, "Ca 3d": 9, "the rest": 5}, "states_at_the_fermi_level_per_eV_per_atom_of_its_element": {"Ca 3d": 0.2, "Mn 3d": 0.53, "Fe 3d": 1.03, "C 2p": 0.16}}, "ground_state": {"method": "r²SCAN", "program": "our DFT code", "energy_above_hull_meV_per_atom": 148, "magnetic_order": "ferromagnetic", "kind_of_order_is_decided_in_this_method": false}, "notes_on_the_results": {"notes": ["Within 1.5 eV of the Fermi level the density of states, per eV and atom and averaged over about 0.1 eV, is highest (0.88) at −1.40 eV. It stays above half of that from −2.33 to −0.28 eV, which reaches beyond those 1.5 eV. Within 1.5 eV of the Fermi level it is lowest (0.41) at +0.10 eV.", "The remaining notes are on the crystal's structure and ground state.", "The magnetic order is undecided, since the lowest states are too close to rank with confidence."]}, "run_times": {"this_property": ["Our DFT code, r²SCAN single point with density of states, 2 runs (5 atoms, 11×11×11 k-mesh, 20×20×20 k-mesh for the density of states, spin-polarised): 37 s each on 16 vCPUs (AMD EPYC).", "Of these, the runs added for the analysis of the shells (methods run: r²SCAN) used 9.9 vCPU-minutes.", "Of these, the runs added for the analysis of the Fermi level (methods run: r²SCAN) used 9.9 vCPU-minutes.", "A calculation may also rest on runs that weren't added for it."]}}